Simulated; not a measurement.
{"formula": "SrHfCu10", "space_group": "Pmmm", "property": "plasma frequency and Fermi velocity", "method": {"name": "r²SCAN", "program": "Our DFT code and BoltzTraP2 26.3.1", "known_error": "In our tests on 28 metals, its plasma frequencies missed the measured ones by 13% in the median and were mostly too high, most of all in the magnets Fe and FeSn, at 1.7 and 2.6 times the measured."}, "notes": ["BoltzTraP2 interpolated the bands from 3568 irreducible k-points. The sums over the Fermi surface are at 300 K, without spin–orbit coupling. The plasma frequency is Drude's, unscreened. All electrons are taken to have one mean free path λ, which isn't calculated. Correlations that make electrons heavier are left out."], "values": {"plasma_frequency_eV": 4.86, "rms_fermi_velocity_1e5_m_per_s": 5.48, "resistivity_times_mean_free_path_1e-16_ohm_m2": 12.3, "lowest_plasma_frequency_eV": 3.83, "highest_plasma_frequency_eV": 6.39, "resistivity_times_mean_free_path_along_best_axis_1e-16_ohm_m2": 7.57, "resistivity_times_mean_free_path_along_worst_axis_1e-16_ohm_m2": 18.6}, "structure": {"cell": {"a": 4.009, "b": 5.008, "c": 8.686}, "sites": [["Sr", "1a", 0, 0, 0], ["Hf", "1g", 0, 0.5, 0.5], ["Cu", "1d", 0.5, 0, 0.5], ["Cu", "1f", 0.5, 0.5, 0], ["Cu", "2q", 0, 0, 0.3453], ["Cu", "2r", 0, 0.5, 0.1835], ["Cu", "4v", 0.5, 0.2606, 0.2677]], "relaxed_in": "r²SCAN", "starting_structure": "a calculated one from the Alexandria database"}, "ground_state": {"method": "r²SCAN", "program": "our DFT code", "energy_above_hull_meV_per_atom": 59, "magnetic_order": "none"}, "repeats": [{"of": "a sum over the Fermi surface", "report": ["Fermi surface at 300 K, on the structure that our DFT code relaxed, by BoltzTraP2 on VASP's bands in r²SCAN without spin–orbit coupling.", "The plasma frequency is 6.38 eV along a, 3.92 along c and 3.82 along b, with a root mean square of 4.86. The root-mean-square velocity is 5.46 × 10⁵ m/s. On its own k-mesh and at 300 K, this sum has 0.44 states per eV and atom at the Fermi level.", "With one mean free path for all electrons, the resistivity times that path is 7.57 × 10⁻¹⁶ Ω m² along a, 16.9 along c and 18.7 along b, with a harmonic mean of 12.3.", "Each run chooses its own uniform k-mesh, which here has 24,960 points, so part of any difference from another run may be the mesh's."], "run_times": {"this_calculation": ["BoltzTraP2, band interpolation and Boltzmann transport, 4 runs (12 atoms, 8 bands): from 5 s (90 irreducible k-points) to 12 s (1,368 irreducible k-points) on 4 vCPUs (AMD EPYC), summing to 27 s.", "BoltzTraP2, band interpolation and Boltzmann transport (12 atoms, 8 bands, 3,568 irreducible k-points): 65 s on 32 vCPUs (AMD EPYC)."]}}], "notes_on_the_results": {"notes": ["The plasma frequency is 6.39 eV along a, 3.92 along c and 3.83 along b, with a root mean square of 4.86. On their own k-mesh, these sums have 0.44 states per eV and atom at the Fermi level.", "The resistivity times λ is 7.57 × 10⁻¹⁶ Ω m² along a, 17.0 along c and 18.6 along b, with a harmonic mean of 12.3."]}, "run_times": {"this_property": ["Our DFT code, r²SCAN single point with band energies, 15 runs (12 atoms, 252 k-points): from 7 s (bands at 90 k-points) to 54 s (bands at 320 k-points) on 16 vCPUs, summing to 7.7 min.", "BoltzTraP2, band interpolation and Boltzmann transport, 4 runs (12 atoms, 8 bands): from 5 s (90 irreducible k-points) to 23 s (1,368 irreducible k-points) on 4 vCPUs (AMD EPYC), summing to 45 s.", "BoltzTraP2, band interpolation and Boltzmann transport (12 atoms, 8 bands, 3,568 irreducible k-points): 63 s on 32 vCPUs (AMD EPYC).", "Together these used 2.7 vCPU-hours."]}}